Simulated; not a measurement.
{"property": "capture of carriers at a defect's level", "host": "hexagonal La₂O₃", "formula": "La2O3", "space_group": "P-3m1", "defect": "a vacancy of O", "symbol": "v_O", "level": "(0/-1)", "lies_on": "site 1 of O's 2 kinds (6 La at a mean 2.73 Å in the crystal)", "series": ["Capture at the levels of v_O in hexagonal La₂O₃", "Capture at the (0/-1) level of v_O in hexagonal La₂O₃, alone and with a neighbouring defect", "Capture at the (0/-1) level of defects on a site of O in hexagonal La₂O₃", "Capture at the (0/-1) level of a vacancy on an anion's site, in several hosts"], "method": "Every value is calculated by DFT, and not measured, in our plane-wave PAW DFT code. Each is under its method's name: the screened hybrid HSE06; DD-r²SCAN, which is r²SCAN with a share of 1/ε∞ = 0.225 of unscreened exact exchange; the middle-range hybrid HISS; or plain r²SCAN, whose gap is too narrow. The cell has 120 sites, on r²SCAN's lattice, with one mean-value k-point and smooth cutoffs centred on 510 eV (HSE06 and HISS) and 540 eV (DD-r²SCAN and r²SCAN). Each charge's start came from a search of many sites, shapes and spins in r²SCAN and HSE06, on an earlier build. HSE06 relaxed those starts. To find two states that a downhill path joins, one charge's structure is then given the other charge and relaxed. Each method relaxed both states at those spins, and followed each along the line through the minima, with closed shells kept unpolarised. Lower electronic states were searched for at both minima's structures, and not at the other points. The points take a looser SCF tolerance than the default, which moved a test's energy by under 0.2 meV. Where the carrier leaves its orbital on the defect, the difference of the two curves is extended as a straight line. Levels have Kumagai and Oba's correction (Phys. Rev. B 89, 195205), and count from that method's own band edges. The ions beyond the cell are added, as a second vibration that a point charge displaces, to the relaxation energies, Huang–Rhys factors, light, barriers and cross-sections. Cross-sections follow Alkauskas, Yan and Van de Walle (Phys. Rev. B 90, 075202), on each method's anharmonic curves. All take HSE06's electron–phonon coupling with the bands within 26 meV of the edge, uncorrected for the cell's charge, and a point charge's Sommerfeld factor at HSE06's harmonic mean mass. That analysis is by our own code. There is no spin–orbit coupling, dispersion term, vibrational entropy or narrowing of the gap by vibrations.", "lab_check": {"result": "This kind missed most of the marks that were set before it was compared with measurements. Only its levels passed. The figures are HSE06's, mostly for Si, Ge and GaN, and no gate oxide or silicon nitride was checked.", "levels": "Passed in HSE06 and DD-r²SCAN, and missed in the other two. 55 of 57 were found, and missed by 0.13 eV on average (10% of the gap), and by up to 0.67. DD-r²SCAN's missed by 0.13, HISS's by 0.18 and r²SCAN's by 0.28. Differences within a host missed by 0.14 eV, which is 90% of their mean size, though those over 0.2 eV had the right sign in 93% of pairs. The only three in oxides (Ga₂O₃ and ZnO) were all about 0.4 eV too shallow (34 to 71% of their depth). HSE06's gaps of GaN and AlN are 8% too narrow, and the other hybrids' 5 to 16% too wide. Oxides' gaps may be further off.", "relaxation_energies": "Missed. 20 were too large by 0.17 eV on average (53% of the measured mean), as an offset and not a factor, and the other hybrids' were larger still. In GaN about 0.07 eV of that comes from how the measured ones are defined. Changes within a host were good to 28%, and those over 0.1 eV had the right sign in 96% of pairs. Ten phonon energies were 37% too low, largely as they leave out the ions beyond the cell.", "light": "Missed. All 16 energies were too low, by 0.45 eV on average (17%; DD-r²SCAN's missed by 12% and HISS's by 11%) and by up to 1.3 in ZnO, though changes over 0.2 eV within a host all had the right sign. Ten widths in GaN were within 11% on average, but their order was unreliable.", "cross_sections": "Missed badly. 30 of 44 got a value. The 16 that release under three times their relaxation energy were off by a median factor of 10, and by up to 10⁵. The other 14 were off by a median factor of about 6,000, and by up to 10¹⁰ or more, nearly all too low, as were all 7 at attractive centres.", "barriers": "Missed. The cross-sections' own had a value for only 11, which missed by 0.02 eV on average, or as much as their size. Of the 16 classical barriers on the curves, 8 were under 0.1 eV, and the rest were 0.12 to 2.3 eV. So a high barrier or a small cross-section here doesn't show that the real capture is slow."}, "known_error": "A random sample, of 69 levels of 25 defects, was repeated in HSE06 in a cell about twice as large, at one k-point. In gaps over 2 eV the levels moved by 0.3% of the gap on average, the relaxation energies by 1.5% of their mean and the barriers by 5% of theirs. In narrower gaps those were 1.3%, 7% and 27%, the last mostly in a few cases. Cross-sections typically moved under twofold, but at worst by over 10⁵ (in Ge). By the later, fuller set of those repeats, about one in nine distances between the minima, and one in seven Huang–Rhys factors, moved by 10% or more. Searching 26 crossings in all coordinates changed their barriers by about 20% of their mean, and lowered 5 by over 0.1 eV. In a small cell, VASP's HSE06 repeated 172 sums of the two relaxation energies to 0.3% of their mean in the wider gaps, and to 0.5% in the narrower. In one more it ended in another electronic state, and was 55% higher. A barrier that rests on an extended curve is rough. Searching 61 defects again, with three times the random moves, found a lower state at 7 of their 183 stable charges (4%).", "definitions": "Q is the mass-weighted distance along the straight line from the higher charge's minimum (x = 0) to the lower's (x = 1). A charge's relaxation energy is its energy at the other's structure above its own minimum. Its phonon energy is from the cell's curvature along Q about that minimum, and its Huang–Rhys factor counts the phonons in its relaxation. A barrier on the curves is the least classical energy at which the two states meet, with the carrier at its band's edge. Tunnelling or a crossing off the line can make a real activation energy far lower, and a repulsive centre's field adds to it. Marcus's is (released − λ)²/4λ, for the mean relaxation energy λ, where the two are within twofold. A capture is inverted if it releases more than the final charge's relaxation energy. Light's energies are vertical ones, between the level and that band's edge. They're given where they lie in the gap and both charges keep the carrier on the defect, and don't show that it glows. A width is at half height, for a Gaussian. It takes one vibration along the line for all those in the cell, and so is narrower than they would give wherever soft and stiff ones both take part. A cross-section is for direct capture by many phonons alone, into one final structure, and is the coefficient over √(3kT/m), with the density-of-states mass. It leaves out capture through excited or hydrogen-like states, other vibrations, Auger capture and light, so a real one can be far larger. The carrier is taken to be in its band, though many oxides trap holes by themselves. A host's atom between the sites, with an empty site beside it, has sometimes just swung aside by about 1 Å, with its bonds whole. A small v is a vacancy.", "notes_with_values_in_HSE06_unless_they_name_another_method": ["In this host HSE06 traps a hole with no defect, about 0.29 eV from its band's edge. So a defect binds one only by as much as its level is deeper than that.", "Some of these results are doubtful; see the notes after them."], "band_gap_eV": {"HSE06": 5.24, "DD-r²SCAN": 6.03, "HISS": 5.89, "r²SCAN": 4.23}, "level_above_valence_band_eV": {"HSE06": 4.97, "DD-r²SCAN": 5.49, "HISS": 5.65, "r²SCAN": 4.2}, "distance_between_the_minima_u½Å": {"HSE06": 2.75, "DD-r²SCAN": 2.72, "HISS": 2.72, "r²SCAN": 2.36}, "longest_move_of_an_atom_Å": {"HSE06": 0.1, "DD-r²SCAN": 0.1, "HISS": 0.1, "r²SCAN": 0.09}, "part_of_each_relaxation_energy_from_ions_beyond_the_cell_eV": 0.31, "states": [{"charge": 0, "net_spin_μB": 0, "structure_in_HSE06": "A 6-fold site of O is empty.", "relaxation_energy_eV": {"HSE06": 1.0, "DD-r²SCAN": 1.05, "HISS": 1.06, "r²SCAN": 0.85}, "phonon_energy_meV": {"HSE06": 28, "DD-r²SCAN": 29, "HISS": 29, "r²SCAN": 29}, "Huang_Rhys_factor": {"HSE06": 30.0, "DD-r²SCAN": 30.0, "HISS": 31.0, "r²SCAN": 24.0}}, {"charge": -1, "net_spin_μB": 1, "structure_in_HSE06": "A 6-fold site of O is empty.", "relaxation_is_a_rough_one_from_an_extended_curve_in": "HSE06, DD-r²SCAN, HISS and r²SCAN", "relaxation_energy_eV": {"HSE06": 0.86, "DD-r²SCAN": 0.93, "HISS": 0.91, "r²SCAN": 0.62}, "phonon_energy_meV": {"HSE06": 26, "DD-r²SCAN": 28, "HISS": 28, "r²SCAN": 25}, "Huang_Rhys_factor": {"HSE06": 26.0, "DD-r²SCAN": 27.0, "HISS": 27.0, "r²SCAN": 18.0}}], "electron_capture": {"reaction": "v_O(0) + e⁻ → v_O(-1)", "centre": "neutral", "energy_released_eV": {"HSE06": 0.27, "DD-r²SCAN": 0.54, "HISS": 0.24, "r²SCAN": 0.03}, "barrier_rests_on_an_extended_curve_in": "HSE06, DD-r²SCAN, HISS and r²SCAN", "barrier_on_the_curves_eV": {"DD-r²SCAN": 0.04}, "Marcus's_barrier_eV": {"HSE06": 0.12, "DD-r²SCAN": 0.05, "HISS": 0.14, "r²SCAN": 0.17}, "absorbed_light_that_frees_the_carrier_eV": {"HSE06": 1.27, "DD-r²SCAN": 1.59, "HISS": 1.31, "r²SCAN": 0.87}, "direct_multiphonon_cross_section_at_300_K_cm²": {"HSE06": 9e-16, "DD-r²SCAN": 1.1e-14, "HISS": 3.5e-16, "r²SCAN": 1.1e-16}, "its_range_among_the_hybrids_in_decades": 1.5, "in_HSE06": {"coupling_eV_per_u½Å": 0.056, "coupling_taken_at": "v_O(-1)", "Sommerfeld_factor_at_300_K": 1.0, "coefficient_at_300_K_cm³_per_s": 1e-08, "cross_section_cm²": {"150 K": 2e-16, "450 K": 1.8e-15}, "its_activation_energy_near_300_K_eV": 0.05}}, "hole_capture": {"reaction": "v_O(-1) + h⁺ → v_O(0)", "centre": "attractive", "energy_released_eV": {"HSE06": 4.97, "DD-r²SCAN": 5.49, "HISS": 5.65, "r²SCAN": 4.2}, "barrier_rests_on_an_extended_curve_in": "HSE06, DD-r²SCAN, HISS and r²SCAN", "barrier_on_the_curves_eV": {"HSE06": "over 0.6", "DD-r²SCAN": "over 1.3", "HISS": "over 1.3", "r²SCAN": "over 2.5"}, "Marcus's_barrier_eV": {"HSE06": "over 2.5", "DD-r²SCAN": "over 2.5", "HISS": "over 2.5", "r²SCAN": "over 2.5"}, "emitted_light_eV": {"HSE06": 3.97, "DD-r²SCAN": 4.45, "HISS": 4.59, "r²SCAN": 3.35}, "its_width_at_0_K_eV": {"HSE06": 0.47, "DD-r²SCAN": 0.48, "HISS": 0.48, "r²SCAN": 0.45}, "doubts_on_the_cross_section": "The coupling along the line is very weak, as it is where symmetry forbids it, so other vibrations, or a band just past the edge, may carry the capture. An attractive centre often captures much faster through its hydrogen-like states.", "direct_multiphonon_cross_section_at_300_K_cm²": {"r²SCAN": "under 1e-24"}, "in_HSE06": {"coupling_eV_per_u½Å": 0.004, "coupling_taken_at": "v_O(-1)", "Sommerfeld_factor_at_300_K": 8.5}}, "agreement_between_methods": {"the_level_lies": {"in the gap's upper half": "HSE06, DD-r²SCAN, HISS and r²SCAN"}, "the_electron's_capture_is": {"not inverted": "HSE06, DD-r²SCAN, HISS and r²SCAN"}, "the_hole's_capture_is": {"inverted": "HSE06, DD-r²SCAN, HISS and r²SCAN"}, "range_of_λ_among_the_hybrids_as_percent_of_its_mean": 6}, "atoms_in_HSE06": {"orbital_that_takes_the_carrier": "By Löwdin's projections at x = 0.5 and one k-point, which can make like atoms differ, it has 13% on La4 (mostly d), 11% on La7 (mostly d), 11% on La9 (mostly d), 11% on La8 (mostly d), 10% on La10 (mostly d) and 10% on La11 (mostly d), and 35% on the half of the atoms that is furthest from the defect.", "bonds_and_near_distances_that_change_most_Å_from_0_to_-1": ["O7–La4 2.754 → 2.887", "La7–O11 2.741 → 2.838", "O12–La9 2.724 → 2.821", "La11–O14 2.743 → 2.840", "La10–O13 2.730 → 2.820", "La8–O10 2.731 → 2.821", "La5–La4 3.896 → 3.960", "La4–La3 5.593 → 5.638", "La1–La4 4.019 → 4.050"], "shortest_distances_between_a_vacancy's_neighbours_Å": ["La–La 3.90 → 3.88 (3.78 in the perfect crystal)", "La–La 3.89 → 3.89 (3.78 in the perfect crystal)", "La–La 3.89 → 3.89 (3.78 in the perfect crystal)", "La–La 3.90 → 3.89 (3.78 in the perfect crystal)", "La–La 3.90 → 3.91 (3.78 in the perfect crystal)", "La–La 3.90 → 3.96 (3.78 in the perfect crystal)"], "columns": "atom | place at x = 0, in Å from the defect's middle | move to x = 1, in Å | moments at x = 0 and 1, in μB", "nearest_atoms": ["La1 | 2.01 1.16 -1.56 | -0.02 0.00 0.00 | 0.00 0.00", "La2 | -2.01 -1.16 1.56 | 0.00 0.00 -0.01 | 0.00 0.01", "La3 | 2.01 -1.16 1.56 | 0.01 0.00 0.00 | 0.00 0.00", "La4 | -2.01 1.16 -1.56 | -0.05 -0.05 -0.04 | 0.00 0.13", "La5 | 0.00 2.33 1.57 | -0.01 0.01 -0.01 | 0.00 0.00", "La6 | 0.00 -2.33 -1.57 | 0.03 -0.01 0.00 | 0.00 0.01", "O1 | 1.95 1.13 2.18 | 0.00 0.00 -0.01 | 0.00 0.00", "O2 | -1.95 1.13 2.18 | 0.00 0.00 -0.01 | 0.00 0.00", "O3 | 1.95 -1.13 -2.18 | 0.01 0.00 0.00 | 0.00 0.00", "O4 | -1.95 -1.13 -2.18 | 0.08 -0.05 0.01 | 0.00 0.03", "O5 | 0.00 2.25 -2.19 | 0.00 0.00 0.01 | 0.00 0.00", "O6 | 0.00 -2.25 2.19 | 0.00 0.01 0.00 | 0.00 0.00", "O7 | -1.97 3.43 0.00 | 0.01 0.05 0.04 | 0.00 0.00", "O8 | -1.99 1.14 -3.98 | 0.08 0.04 -0.04 | 0.00 0.03", "La7 | -3.92 -2.27 -1.51 | 0.00 0.06 -0.04 | 0.00 0.12", "O9 | -3.96 2.29 -2.18 | 0.00 0.09 0.03 | 0.00 0.03", "La8 | -1.97 -1.14 -4.62 | -0.05 0.03 0.03 | 0.00 0.11", "O10 | 0.00 0.00 -6.12 | 0.04 0.01 -0.03 | 0.00 0.00", "La9 | -5.91 1.14 -1.51 | 0.05 -0.03 -0.04 | 0.00 0.12", "La10 | -3.96 2.28 -4.62 | 0.00 -0.06 0.04 | 0.00 0.11", "O11 | -5.90 -3.41 0.00 | -0.03 -0.03 0.03 | 0.00 0.00", "O12 | -5.90 3.41 0.00 | 0.00 0.04 0.03 | 0.00 0.00", "O13 | -1.97 3.41 -6.13 | 0.02 0.03 -0.03 | 0.00 0.00", "La11 | -5.89 -1.12 -4.61 | 0.05 0.03 0.04 | 0.00 0.11", "O14 | -5.90 -3.41 -6.13 | 0.00 -0.04 -0.03 | 0.00 0.00"]}, "curves_in_HSE06": {"columns": "x | Q in u½Å | the cell's energy in eV above its own minimum, of v_O(0) | of v_O(-1). Brackets mark a point that the curve leaves out, as one charge's electrons are changing their state there or before it, and a dash one that wasn't obtained.", "points": ["-1.91 | -5.26 | 2.601 | (2.754)", "-1.40 | -3.86 | 1.401 | (1.604)", "-0.92 | -2.53 | 0.601 | (0.846)", "-0.45 | -1.23 | 0.141 | (0.421)", "0.00 | 0.00 | 0.000 | (0.296)", "0.25 | 0.69 | 0.044 | (0.254)", "0.50 | 1.38 | 0.175 | 0.135", "0.75 | 2.06 | 0.393 | 0.036", "1.00 | 2.75 | 0.694 | 0.000", "1.50 | 4.11 | 1.461 | 0.158", "1.96 | 5.39 | 2.259 | 0.606", "2.45 | 6.74 | (3.207) | (1.329)", "3.59 | 9.88 | – | (3.418)"]}, "host_crystal": {"primitive_cell_Å": ["3.9352 0.0000 0.0000", "-1.9676 3.4080 0.0000", "0.0000 0.0000 6.1270"], "supercell_matrix": [[2, 4, 0], [2, -2, 0], [-1, -2, -2]], "nearest_image_Å": 13.6, "means_over_directions_in_r²SCAN": {"optical_permittivity": 4.45, "static_permittivity": 26.2, "mean_longitudinal_optical_phonon_meV": 64}, "masses_of_one_band_and_valley_in_HSE06": {"electron": {"density_of_states": 1.0, "harmonic_mean": 1.0}, "hole": {"density_of_states": 2.3, "harmonic_mean": 1.9}}}, "notes_on_the_results": {"notes_with_values_in_HSE06_unless_they_name_another_method": ["The carrier lies on a few of the host's atoms, with much of it far from the defect. So this is probably the host's own polaron, held at most by the defect's charge and strain.", "With no defect, this host traps electrons in HSE06, and this level is little deeper than that, if at all. "]}, "run_times": ["HSE06 relaxation and search for lower electronic states in our DFT code (119 atoms): 20 s on one H200.", "HSE06 relaxation and search for lower electronic states in our DFT code, 2 runs (119 atoms): 24 to 27 s each on one H100.", "HSE06 in our DFT code: both charges' relaxations, the points of both curves, and the searches for lower electronic states (119 atoms): 171 s on one H100.", "HSE06 relaxation of the perfect supercell, and band edges in the primitive cell, in our DFT code (120 atoms): 19 s on one H200.", "HSE06 electron–phonon couplings with the band edges in our DFT code (119 atoms): 138 s on one H100.", "DD-r²SCAN in our DFT code: both charges' relaxations, the points of both curves, and the searches for lower electronic states (119 atoms): 220 s on one H100.", "DD-r²SCAN relaxation of the perfect supercell, and band edges in the primitive cell, in our DFT code (120 atoms): 19 s on one H200.", "HISS in our DFT code: both charges' relaxations, the points of both curves, and the searches for lower electronic states (119 atoms): 207 s on one H100.", "HISS relaxation of the perfect supercell, and band edges in the primitive cell, in our DFT code (120 atoms): 31 s on one H200.", "r²SCAN in our DFT code: both charges' relaxations, the points of both curves, and the searches for lower electronic states (119 atoms): 1,477 s on 32 vCPUs (AMD EPYC 9755).", "r²SCAN relaxation of the perfect supercell, and band edges in the primitive cell, in our DFT code (120 atoms): 18 s on 32 vCPUs (AMD EPYC)."]}